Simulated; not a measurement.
{"formula": "Cd4ZnTe5", "space_group": "R3m", "property": "refractive index and optical absorption", "method": {"name": "r²SCAN+rVV10 by independent particles, moved to HSE06's gap, without excitons, local fields, phonons or spin–orbit coupling", "program": "dft", "known_error": "In our tests on 54 crystals with direct gaps over 1.2 eV, it missed the refractive index measured below the gap by 3% on average, while Abbe numbers were about a quarter too high, and absorption near the edge was often only half the measured."}, "notes": ["The onsets share the error of HSE06's gap. In our tests on 150 semiconductors to which it gave 1 to 4 eV, HSE06 missed the measured gap by 0.3 eV on average, and was up to about 1 eV too narrow in ionic ones.", "The remaining notes are on the crystal's structure and ground state.", "Without spin–orbit coupling, a narrow gap in r²SCAN+rVV10 of a compound of Sb, Te, Hg or Tl can be too wide as well as too narrow.", "With spin–orbit coupling a gap in r²SCAN+rVV10 is usually too narrow, so it needn't be nearer the real one than the gap without."], "caution": "Some of these results are doubtful; see the notes after them.", "values": {"refractive_index_at_long_wavelengths": 2.69, "electronic_permittivity": 7.25, "refractive_index_at_589_nm": 3.0, "refractive_index_at_589_nm_by_polarisation": {"across c": 2.98, "along c": 3.02}, "birefringence_at_long_wavelengths": 0.013, "birefringence_at_589_nm": 0.041, "abbe_number": null, "onset_of_direct_absorption_at_1_per_μm_eV": 1.65, "onset_above_band_gap_eV": 0.08, "onset_of_direct_absorption_at_10_per_μm_eV": 2.84, "direct_absorption_at_589_nm_per_μm": 3.9, "efficiency_of_an_ideal_solar_cell_0.5_μm_thick_by_direct_absorption_percent": 28.0}, "structure": {"cell": {"a": 4.543, "c": 55.94}, "sites": [["Cd", "3a", 0, 0, 0], ["Cd", "3a", 0, 0, 0.1969], ["Cd", "3a", 0, 0, 0.4015], ["Cd", "3a", 0, 0, 0.5985], ["Zn", "3a", 0, 0, 0.7997], ["Te", "3a", 0, 0, 0.1465], ["Te", "3a", 0, 0, 0.3512], ["Te", "3a", 0, 0, 0.5482], ["Te", "3a", 0, 0, 0.7526], ["Te", "3a", 0, 0, 0.9497]], "relaxed_in": "r²SCAN+rVV10", "starting_structure": "a calculated one from the Alexandria database"}, "ground_state": {"method": "r²SCAN+rVV10", "program": "dft", "energy_above_hull_meV_per_atom": 14, "magnetic_order": "none"}, "notes_on_the_results": {"notes": ["Every transition is moved up by 0.42 eV, which makes the least direct gap 1.57 eV, as in HSE06. That is also its band gap.", "The transition across r²SCAN+rVV10's least direct gap, at Γ, is allowed: its Kane energy 2|p|²/m is 6.33 eV, as a mean over polarisations (9.5 across c and 0.00 along c). That is summed over the 2 transitions within about 0.03 eV of the lowest. Another strong transition lies only 0.09 eV higher, and isn't counted.", "The polarisations' onsets lie close together: their spread, from where one reaches 1 per μm to where all do, is 0.08 eV.", "Up to 9 eV, the mean ε₂, smoothed, has peaks of 19 at 5.2 eV and 9.0 at 6.5 eV.", "Light of 589 nm lies above the direct gap, so the index there is the real part of a complex one, which we haven't tested and which can change fast with the wavelength. The mean index rises by 0.1485 from 656 to 486 nm, for an Abbe number of 13.4, which doesn't count, since the crystal absorbs at or near those wavelengths.", "Sunlight (AM1.5G) offers 26.4 mA/cm² above the band gap of 1.57 eV, of which a film 500 nm thick on a mirror, with no reflection at its front, absorbs 23.9. With only the radiative loss of a perfect absorber with that gap, a film's efficiency would be 28.0%.", "Spin–orbit coupling, which is left out, narrows the least direct gap by 0.30 eV, and may move the onsets by as much. The absorption at 589 nm could then be much stronger. A solar cell's efficiency could be far from this one."]}, "run_times": {"this_property": ["HSE06 single point (10 atoms, 49 k-points): 13 s on 16 vCPUs (AMD EPYC).", "r²SCAN+rVV10 single point with independent-particle optics, 2 runs (10 atoms, 64 k-points): 47 s (1 k-point for the optics, 17 empty bands) and 5.5 min (58 empty bands) on 4 vCPUs (AMD EPYC).", "Together these used 29 vCPU-minutes."]}}